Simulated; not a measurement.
{"formula": "AgFeO4", "space_group": "P-1", "property": "lattice thermal conductivity", "of": {"temperature_K": 300}, "method": {"name": "the phonons' Boltzmann equation with three-phonon, four-phonon and isotope scattering but none by electrons or spins, and wave-like tunnelling between branches, on forces from r²SCAN+U", "program": "The DFT code, phono3py 4.13 and FourPhonon 1.3, with our own scripts for the force constants", "known_error": "In our test of r²SCAN near 300 K on 7 crystals with such strongly damped phonons, it was typically a factor of 1.4 from the measured value, and mostly too low. None of those was a metal or a magnet, or held hydrogen."}, "notes": ["The crystal is taken as perfectly ordered, and any mixing of its elements on one kind of site, as in a solid solution, would usually lower the conductivity, and greatly if their masses differ widely.", "The conductivity is a mean over directions, for the perfect lattice as it is at 0 K, whether or not that survives to this temperature.", "The force constants were fitted to the forces in 70 randomly displaced supercells, without the long-range forces of Born charges, which need a gap.", "The forces are those of the antiferromagnetic state that was calculated, at 0 K. Heat that the spins carry is left out, and so is their scattering of phonons. That scattering would lower the lattice's part, above all where the spins are disordered.", "The strongest bonds set the cubic forces' share, which says little of a loosely held atom.", "The carriers' medians are weighted by the heat that each mode carries, and that of the free path needn't be the product of the other two. These medians follow whichever modes still carry the heat, so more scattering can raise them.", "The carriers' speed along a direction is only its part that way, and the figures that name no direction are of the mean.", "Branches are counted from the lowest at each wavevector.", "The phonons' mesh has 693 wavevectors, and a listed mode's share of the heat is that of all its equivalent wavevectors together. The modes nearest Γ also stand for the longer waves that the mesh misses, so their shares, and those of the lowest frequencies, depend on the mesh. The four-phonon rates are sampled at random, so the lifetime and share of a mode that is scattered mostly that way can be far off.", "Tunnelling between branches is in the conductivity, and is left out of the shares of the heat and of the medians.", "An element's sites are numbered in the order in which the structure lists them.", "The heat capacity and the diffusivity too are the vibrations' alone.", "The supercells' electrons are smeared by 0.2 eV, which weakens any anomaly that comes from the Fermi surface.", "Wavevectors q are in the reciprocal axes of the conventional cell.", "The remaining notes are on the crystal's structure and ground state.", "A non-collinear magnetic order, of which none was calculated, may be lower.", "The crystal's O₂ or O₃ groups have unpaired electrons, which r²SCAN+U spreads into a band. The superoxides of K, Rb and Cs are really insulators (Kováčik et al., 2012, arXiv:1206.1423), and this crystal may well be one too.", "r²SCAN+U can choose the wrong magnetic order, or give one to a crystal that really has none."], "caution": "Some of these results are doubtful; see the notes after them.", "values": {"conductivity_W_per_m_K": 5.0, "conductivity_by_axis_W_per_m_K": {"a": 4.2, "b": 5.5, "c": 4.9}, "principal_conductivities_W_per_m_K": [2.9, 4.8, 7.3], "isotopically_pure_conductivity_W_per_m_K": 5.0, "conductivity_in_100_nm_grains_W_per_m_K": 3.6, "conductivity_by_axis_within_one_100_nm_grain_W_per_m_K": {"a": 3.1, "b": 4.1, "c": 3.5}, "frequency_below_which_heat_is_carried_in_100_nm_grains_cm-1": {"50%": 65, "90%": 175}, "percent_of_heat_by_the_lowest_three_branches_in_100_nm_grains": 72, "lattice_thermal_diffusivity_mm2_per_s": 1.8, "isochoric_heat_capacity_MJ_per_m3_K": 2.75, "heat_carriers": {"median_free_path_nm": 29, "median_speed_km_per_s": 2.7, "median_lifetime_ps": 9.9, "percent_of_heat_capacity_that_carries_half_the_heat": 0.97}, "heat_carriers_along_the_best_direction": {"median_speed_km_per_s": 2.5, "median_lifetime_ps": 10, "percent_of_heat_capacity_that_carries_half_the_heat": 0.49}, "heat_carriers_along_the_worst_direction": {"median_speed_km_per_s": 1.6, "median_lifetime_ps": 9.9, "percent_of_heat_capacity_that_carries_half_the_heat": 0.58}, "frequency_below_which_heat_is_carried_cm-1": {"50%": 55, "90%": 137}, "percent_of_heat_by_frequency_cm-1": {"0 to 25": 10, "25 to 50": 34, "50 to 75": 28, "75 to 100": 10, "100 to 125": 6, "125 to 150": 4, "150 to 175": 2, "175 to 200": 1, "200 to 225": 0, "225 to 250": 1, "over 250": 5}, "percent_of_heat_by_branch": {"1": 27, "2": 30, "3": 22, "4": 4, "5": 3, "6": 3, "7 to 36": 11}, "modes_that_carry_the_most_heat": [{"branch": 3, "at": "q = (0, 0, 1/7)", "equivalent_wavevectors": 2, "frequency_cm-1": 45, "speed_km_per_s": 6.2, "lifetime_ps": 26, "percent_of_heat": 3.5}, {"branch": 3, "at": "q = (0, 1/9, 0)", "equivalent_wavevectors": 2, "frequency_cm-1": 43, "speed_km_per_s": 6.2, "lifetime_ps": 22, "percent_of_heat": 2.8}, {"branch": 3, "at": "q = (1/11, 0, 1/7)", "equivalent_wavevectors": 2, "frequency_cm-1": 37, "speed_km_per_s": 4.9, "lifetime_ps": 23, "percent_of_heat": 1.8}, {"branch": 3, "at": "q = (1/11, 0, 0)", "equivalent_wavevectors": 2, "frequency_cm-1": 36, "speed_km_per_s": 5.8, "lifetime_ps": 18, "percent_of_heat": 1.8}, {"branch": 2, "at": "q = (1/11, 0, 0)", "equivalent_wavevectors": 2, "frequency_cm-1": 21, "speed_km_per_s": 3.5, "lifetime_ps": 41, "percent_of_heat": 1.5}, {"branch": 2, "at": "q = (0, 0, 1/7)", "equivalent_wavevectors": 2, "frequency_cm-1": 22, "speed_km_per_s": 3.2, "lifetime_ps": 41, "percent_of_heat": 1.4}, {"branch": 2, "at": "q = (1/11, 1/9, 0)", "equivalent_wavevectors": 2, "frequency_cm-1": 33, "speed_km_per_s": 4.2, "lifetime_ps": 28, "percent_of_heat": 1.4}, {"branch": 3, "at": "q = (1/11, 1/9, 1/7)", "equivalent_wavevectors": 2, "frequency_cm-1": 68, "speed_km_per_s": 6.2, "lifetime_ps": 11, "percent_of_heat": 1.3}], "heat_capacity_weighted_anharmonic_linewidth_percent_of_frequency": 5.1, "that_linewidth_without_four_phonon_scattering_percent": 1.7, "cubic_forces_at_classical_thermal_displacements_percent_of_harmonic": 18, "four_phonon_percent_of_heat_carrying_phonons_scattering": 22, "tunnelling_percent_of_conductivity": 8}, "structure": {"cell": {"a": 4.746, "b": 5.086, "c": 6.35, "alpha": 84.97, "beta": 68.75, "gamma": 89.14}, "sites": [["Ag", "2i", 0.1767, 0.3724, 0.1474], ["Fe", "2i", 0.4782, 0.234, 0.6049], ["O", "2i", 0.0512, 0.9665, 0.8989], ["O", "2i", 0.2245, 0.524, 0.615], ["O", "2i", 0.3246, 0.0754, 0.4173], ["O", "2i", 0.4479, 0.6971, 0.1345]], "relaxed_in": "r²SCAN+U (U = 2.5 eV on Fe)", "starting_structure": "a calculated one from the Alexandria database"}, "ground_state": {"method": "r²SCAN+U", "program": "dft", "energy_above_hull_meV_per_atom": 173, "magnetic_order": "antiferromagnetic"}, "notes_on_the_results": {"notes": ["The direction of the lowest principal value lies 43° from c.", "In r²SCAN+U the crystal has no gap, or one of under 0.1 eV. Heat that electrons carry, which is most of a good metal's, is left out, and so is their scattering of phonons. In our test, InAs, InSb and black phosphorus, whose calculated gaps are under 0.1 eV, came within 13% of their measured conductivities. Cu, TiC and θ-TaN came within 15% of the lattice's part in published calculations that have that scattering, but W was 4 times as high. Al was about 2 to 3.5 times as high as published even without it. TiN, HfN, TaC and NbC, which were checked for their high values, were 4 to 9 times as high as published lattice parts.", "The conductivity would be 41% higher without four-phonon scattering, and unchanged in the relaxation-time approximation.", "Our own correction for the longest sound waves, which phono3py's mesh samples poorly, gives 12% of the conductivity.", "The grains' walls are taken to scatter every phonon. The conductivity in grains includes 0.38 W/(m K) of tunnelling, which was calculated again with the walls' scattering added to the modes' widths. The values by axis within one grain include tunnelling.", "Tunnelling isn't calculated again for the mean values without four-phonon scattering and with one isotope of each element, but is held at 0.38 W/(m K).", "By the fitted force constants, the lowest optical mode at Γ is 100 cm⁻¹, with 93% of its kinetic energy on Ag; and the lowest mode of the waves that double the cell, at q = (0, 0, 1/2), is 58 cm⁻¹, with 40% of its kinetic energy on Fe, 32% on Ag and 28% on O (11% on O3 and 10% on O2). A mode can be low because its atoms are heavy, so these shares needn't show which atom is held most loosely.", "At 300 K its phonons are strongly damped. Heat then also shifts their frequencies, which is left out, and can change the value by a third or more.", "The widths and the four-phonon share may be too high, and the conductivity too low, since the crystal has stiff bonds, with phonons up to 1229 cm⁻¹, and where such bonds swing, as in a molecular ion, this method can overstate four-phonon scattering.", "A separate calculation of its harmonic spectrum, by frozen waves, found no imaginary mode at its own wavevectors.", "The remaining notes are on the crystal's structure and ground state.", "The crystal holds O₂ or O₃ units that are hardly reduced. They gain from oxygen's fitted energy without having reacted, so it looks more stable than it is."]}, "run_times": {"this_property": ["Drawing of randomly displaced supercells: 2 s on 4 vCPUs (AMD EPYC).", "r²SCAN+U single point, 74 runs (spin-polarised): from 71 s (72 atoms, 24 k-points) to 52 min (120 atoms, 48 k-points) on 16 vCPUs, summing to 6.4 h.", "phono3py and FourPhonon, phonon Boltzmann transport with three-phonon scattering and randomly sampled four-phonon processes, after a fit of force constants to given forces (12 atoms, 693 three-phonon q-points): 9.3 min on 16 vCPUs (Intel Xeon).", "Together these used 105 vCPU-hours."]}}